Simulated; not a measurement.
{"formula": "Ca3Ga2O6", "space_group": "I4/mmm", "property": "barrier to an ion's migration", "of": {"ion": "Ca", "charge": 2, "mechanism": "interstitial", "path": "the easiest"}, "method": {"name": "HSE06 in a supercell, on paths from nudged elastic bands in the learned potential PET-MAD", "program": "The DFT code, with UPET 0.3.1 and ASE 3.30 for the paths", "known_error": "In our tests on 21 barriers of charged defects in insulators, nearly all of them vacancies, HSE06 missed the measured one by 0.16 eV on average and was too low in 17, where r²SCAN missed by 0.13 eV."}, "notes": ["The barrier is the least energy, above the lowest form of one isolated interstitial, at which the hops that were found join into an endless path. The energy to make the interstitial, its binding to other defects, and zero-point motion are left out.", "The potential's own figures, the hops' lengths and the size corrections come from structures that the learned potential PET-MAD relaxed and DFT didn't. The potential was trained on r²SCAN, and has no notion of charge.", "Each energy has its own size correction, for the strain between the defect and its periodic copies, which the potential finds in a cell of 198 atoms. The nearest copies lie hardly farther off in the larger cell, so it shows only part of the strain.", "HSE06 samples the supercell's whole zone with one special k-point.", "The search follows a limited number of forms and hops, and can miss a lower path.", "Fixed settings of the search for hops, unless a run says otherwise: BFGS relaxes the defect's forms to 0.015 eV/Å or for 150 steps, whichever comes first. Each hop is first relaxed halfway along, in up to 5 of the roomiest ways past the atoms in between. Only hops that may bear on a barrier, and a few more, get a band, by one of those ways. Another way gets one only if its middle lies below that band's top, so a lower way can be missed. A band starts with 5 to 9 images between its ends, and has springs of 1 eV/Å² and the improved tangent. FIRE moves it to 0.3 eV/Å or for 25 steps, and then, with its top image climbing and looser limits for the others, to 0.04 eV/Å or for 80 steps. A band that passes a resting place is split there. A top image that hasn't settled is then moved on its own, by BFGS. A hop is given up if its ends relax to other places, if over 0.12 eV/Å is left on its top image, or if an atom jumps over 2.2 Å between images. In a larger cell BFGS relaxes each form and saddle to 0.01 eV/Å or for 110 steps, with a saddle kept from moving along its unstable mode, or along its band if none is found. It counts as lost there if its fastest atom's distance to one of its 4 nearest neighbours changes by over 0.3 Å. Any band still running 120 minutes into the search is stopped, and so is any relaxation at 180 minutes.", "Fixed settings of the denser bands in PET-MAD: up to 12 hops that still have no saddle, and may decide the easiest path or the barrier that was asked for, get such bands from two starts, and keep the lower. Those have 7 to 35 images between their ends, whatever number the run has set, and springs of 5 eV/Å². FIRE moves them whole for up to 250 steps, and only then do their top images climb, by BFGS. They are given up 220 minutes into the search, and in this potential the search's other two limits on time are 180 minutes longer than usual.", "Fixed settings of DFT's correction of a hop: it takes up to 10 quasi-Newton steps, which start from the potential's force constants and move no atom over 0.2 Å. They end once the next is predicted to change the energy by under 0.02 eV, or 0.06 after the last that is allowed, and that change is added. A saddle whose first forces reach 0.15 eV/Å (rms) is also tested by a step off it, if any step is left. HSE06 takes its own such steps after the semilocal functional's, from that one's geometry and force constants wherever it has settled the cell.", "The remaining notes are on the crystal's structure and ground state.", "The gap in r²SCAN is typically 20 to 30% too narrow, by our tests."], "caution": "Some of these results are doubtful; see the notes after them.", "structure": {"cell": {"a": 3.766, "c": 18.958}, "sites": [["Ca", "2a", 0, 0, 0], ["Ca", "4e", 0, 0, 0.1821], ["Ga", "4e", 0, 0, 0.3977], ["O", "4e", 0, 0, 0.2999], ["O", "8g", 0, 0.5, 0.0818]], "relaxed_in": "r²SCAN", "starting_structure": "a calculated one from the Open Quantum Materials Database"}, "values": {"barrier_eV": 0.45, "path_crosses_the_crystal": "in the ab plane", "hops_calculated_in_DFT": [{"between": "two like interstitial sites", "atoms_move_by_Å": [2.27, 2.27], "saddle_above_the_lowest_form_eV": 0.45}], "neighbours_of_the_ion_that_moves_farthest": {"at_the_limiting_saddle": "4 O at 2.20 to 2.33 Å and 2 Ga at 2.83 Å", "nearest_other_atom_there": "Ca at 2.74 Å", "nearest_O_there_had_they_not_moved": "2.05 to 2.32 Å", "nearest_O_when_it_is_on_its_lattice_site": "1 at 2.23 Å"}, "size_correction_in_the_barrier_eV": -0.14, "by_the_learned_potential_alone": {"barrier_eV": 0.48, "energies_along_the_limiting_hop_without_size_correction_eV": [0.0, 0.12, 0.38, 0.63, 0.41, 0.43, 0.51, 0.62, 0.29, 0.0], "limiting_hop_bows_by_Å": 0.1}}, "ground_state": {"method": "r²SCAN", "program": "dft", "energy_above_hull_meV_per_atom": 68, "magnetic_order": "none"}, "notes_on_the_results": {"notes": ["The supercell has 99 atoms and repeats every 11.3 Å, with the crystal's lattice held. The interstitial is made by adding Ca²⁺, against a uniform background charge, so no polaron goes with it. The lattice is r²SCAN's, and HSE06's own could give another barrier. The potential has no notion of charge, so its own energies may be those of another charge.", "In PET-MAD the perfect supercell is slightly unstable: relaxed from small random shifts, its atoms end up to 0.31 Å from their sites, and its energy falls by 1.7 meV per atom, or 0.17 eV in all. The hops are those of the distorted supercell, with one of each kind standing for the rest.", "As the potential relaxes it, without DFT, the interstitial is at (0.00, 0.50, 0.25), with 6 O at 2.34 Å, 4 Ga at 3.24 Å and 4 Ca at 2.79 Å (1 atom of O has moved 1.0 Å).", "In the potential, and before any correction for the cell's size, the limiting hop has a resting place on the way, 0.22 eV below the saddle.", "For comparison, r²SCAN by the DFT code puts the limiting saddle 0.52 eV above the same form of the interstitial, with the same correction for the cell's size, where HSE06 has 0.45.", "On the interstitial as r²SCAN had relaxed it, HSE06 found forces of 0.07 eV/Å (rms), for which the change from relaxing, under 0.02 eV, was only estimated. On the saddle as r²SCAN had relaxed it, HSE06 found forces of 0.07 eV/Å (rms), and took 1 step, which moved atoms by up to 0.05 Å.", "Of 4 candidate hops, the potential has a finished band for 2. The search dropped 1 of the 4 beforehand, for lying over about 5 eV halfway or for sliding to another resting place. With no correction for the cell's size, it has the limiting hop's top at 0.63 eV. The lowest hop that this calculation left to the potential is one of 2.65 Å along ⟨110⟩, with its top at 1.09 eV. Those with no finished band include one in which 2 atoms move, by 2.29 and 2.27 Å, whose roughly relaxed middle lies at 2.09 eV.", "In the supercell the potential has 0.63 eV for the saddle that limits its own easiest path, and on the same structures, with no atom moved, a second potential, PET-OMat, has 0.63 eV."]}, "run_times": {"this_property": ["HSE06 single point, 4 runs: from 11 s (11 atoms, 49 k-points) to 93 s (100 atoms, 1 k-point, charged cell) on 16 vCPUs, summing to 3.8 min.", "r²SCAN single point, 5 runs: from 4 s (11 atoms, 49 k-points) to 49 s (100 atoms, 1 k-point, charged cell) on 4 vCPUs, summing to 2.6 min.", "The learned potential PET-MAD, relaxations and nudged elastic bands for an interstitial's hops, then single points of the smaller cell in PET-OMat (100 atoms, at least 2 paths, minima and saddles relaxed again with 199 atoms): 10 min on 16 vCPUs (Intel Xeon).", "The learned potential PET-MAD, finite-difference Hessian to precondition DFT's steps, 2 runs (100 atoms): 2.1 min each on 4 vCPUs (AMD EPYC).", "Together these used 4.2 vCPU-hours."]}}